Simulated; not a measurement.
{"formula": "Ni6Ga2H", "space_group": "Fm-3m", "property": "relaxed structure and formation energy", "method": {"name": "r²SCAN", "program": "dft", "known_error": "On magnetic metals in our tests, it missed measured formation enthalpies by 0.08 eV per atom and volumes by 2% on average. Its competing phases and elements may have used any of our builds. Put on one zero, their energies agreed within 0.13 meV per atom in nine of ten, but about one magnetic run in fifty ended in another state."}, "notes": ["A learned potential took the relaxation's first steps, and DFT finished it. No distortion of lower symmetry was looked for, except any that an order of spins or orbitals brings, so the crystal may be unstable against one.", "The hull is built from a list of measured and predicted phases of these elements, in the same method. Most of those were relaxed by a learned potential and then loosely by DFT, which in a few left the potential's cell as it was.", "In our tests the cohesive energies of 22 transition metals missed by 0.4 eV per atom on average, and a compound carries its elements' errors in proportion.", "The states at the Fermi level are averaged over about 0.1 eV."], "caution": "Some of these results are doubtful; see the notes after them.", "structure": {"cell": {"a": 7.123}, "sites": [["Ni", "24e", 0.2531, 0, 0], ["Ga", "8c", 0.25, 0.25, 0.25], ["H", "4a", 0, 0, 0]], "relaxed_in": "r²SCAN", "before_relaxation": {"source": "a guess, made by putting other elements into another crystal's structure, and relaxing or resizing it with learned potentials", "space_group": "Fm-3m", "cell": {"a": 7.123}, "sites": [["Ni", "24e", 0.253, 0, 0], ["Ga", "8c", 0.25, 0.25, 0.25], ["H", "4a", 0, 0, 0]]}}, "values": {"formation_energy_eV_per_atom": -0.286, "energy_above_hull_meV_per_atom": 0, "cohesive_energy_eV_per_atom": 4.28, "band_gap_eV": 0.0, "states_at_fermi_level_per_eV_per_atom": 0.66, "unenhanced_sommerfeld_coefficient_mJ_per_K2_per_mol_of_atoms": 1.55, "density_g_per_cm3": 9.05, "volume_Å3_per_atom": 10.04, "magnetic_order": "ferromagnetic", "kind_of_order_is_decided_in_this_method": true, "net_moment_μB_per_formula_unit": 0.99, "dimensions_of_bonding": 3, "is_polar": false, "nearest_neighbours_Å": {"Ni–H": 1.8, "Ni–Ga": 2.52}, "neighbours": {"Ni": "1 H at 1.80 Å, 8 Ni (4 at 2.49 and 4 at 2.55 Å) and 4 Ga at 2.52 Å", "Ga": "12 Ni at 2.52 Å [cuboctahedron]", "H": "6 Ni at 1.80 Å [HNi₆ octahedron]"}, "shortest_distances_of_other_pairs_Å": {"Ga–Ga": 3.56}, "lowest_mixture_of_other_formulas": [{"formula": "Ni3GaH", "space_group": "Pm-3m", "share_of_atoms": 0.556, "formation_energy_eV_per_atom": -0.29, "structure_is_from": "OQMD"}, {"formula": "Ni3Ga", "space_group": "Pm-3m", "share_of_atoms": 0.444, "formation_energy_eV_per_atom": -0.278, "structure_is_from": "the Materials Project"}], "energy_above_that_mixture_meV_per_atom": -2}, "notes_on_the_results": {"notes": ["The formation energy is relative to ferromagnetic fcc Ni, α-Ga and H₂ molecules.", "Learned potentials relaxed some other structures of this formula and put them higher, and DFT didn't calculate them, so one may still be lower. The nearest is in space group P6_3mc, and is estimated to lie about 15 meV per atom higher.", "The relaxed crystal is itself among the listed phases, one built by analogy with a form of Ca₆Ga₂H.", "DFT often gives a metal weak moments that the real one lacks, so this one's may not be real."]}, "run_times": {"relaxation_and_ground_state": ["The learned potential PET-OMat, first guess at the structure, which DFT may not use (9 atoms): 13 s on 4 vCPUs (Intel Xeon).", "r²SCAN single point, 10 runs: from 4 s (9 atoms, 8×8×8 k-mesh, spin-polarised, light settings) to 33 s (18 atoms, 216 k-points, spin-polarised, light settings) on 4 vCPUs, summing to 2.2 min.", "r²SCAN single point, 2 runs (18 atoms, 256 k-points, spin-polarised, light settings): 6 to 17 s each on 16 vCPUs (Intel Xeon).", "r²SCAN relaxation (9 atoms, 432 k-points, spin-polarised, 4 steps): 26 s on 4 vCPUs (Intel Xeon).", "r²SCAN single point with band energies (9 atoms, 1,024 k-points, bands at 96 k-points, spin-polarised): 11 s on 16 vCPUs (Intel Xeon).", "Together these used 20 vCPU-minutes."]}}